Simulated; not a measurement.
{"formula": "IrCuZn6", "space_group": "Pmm2", "property": "relaxed structure and formation energy", "method": {"name": "r²SCAN", "program": "dft", "known_error": "On alloys and other crystals with few anions or none in our tests, it missed measured formation enthalpies by 0.05 eV per atom and volumes by 1.5% on average. Its competing phases and elements may have used any of our builds. Put on one zero, their energies agreed within 0.13 meV per atom in nine of ten, but about one magnetic run in fifty ended in another state."}, "notes": ["A learned potential took the relaxation's first steps, and DFT finished it. No distortion of lower symmetry was looked for, except any that an order of spins or orbitals brings, so the crystal may be unstable against one.", "The values with spin–orbit coupling rest on a further run, with no atom moved. All the others leave it out.", "The hull is built from a list of measured and predicted phases of these elements, in the same method. Most of those were relaxed by a learned potential and then loosely by DFT, which in a few left the potential's cell as it was.", "In our tests the cohesive energies of 22 transition metals missed by 0.4 eV per atom on average, and a compound carries its elements' errors in proportion.", "The states at the Fermi level are averaged over about 0.1 eV.", "A label such as Zn1 counts that element's sites, in the structure's order.", "The formation energy is relative to fcc Ir, fcc Cu and hcp Zn.", "Our list of phases has no other structure of this formula, so none was compared."], "structure": {"cell": {"a": 4.272, "b": 5.298, "c": 4.752}, "sites": [["Ir", "1a", 0, 0, 0], ["Cu", "1d", 0.5, 0.5, 0.3358], ["Zn", "1b", 0, 0.5, 0.0293], ["Zn", "1c", 0.5, 0, 0.3189], ["Zn", "2g", 0, 0.2468, 0.5062], ["Zn", "2h", 0.5, 0.2553, 0.8327]], "relaxed_in": "r²SCAN", "before_relaxation": {"source": "a calculated one from the Open Quantum Materials Database", "space_group": "Pmm2", "cell": {"a": 4.312, "b": 5.342, "c": 4.798}, "sites": [["Ir", "1a", 0, 0, 0], ["Cu", "1d", 0.5, 0.5, 0.3342], ["Zn", "1b", 0, 0.5, 0.0259], ["Zn", "1c", 0.5, 0, 0.3197], ["Zn", "2g", 0, 0.2468, 0.5053], ["Zn", "2h", 0.5, 0.2544, 0.8323]]}}, "values": {"formation_energy_eV_per_atom": -0.167, "energy_above_hull_meV_per_atom": 38, "cohesive_energy_eV_per_atom": 2.65, "band_gap_eV": 0.0, "states_at_fermi_level_per_eV_per_atom": 0.28, "unenhanced_sommerfeld_coefficient_mJ_per_K2_per_mol_of_atoms": 0.67, "density_g_per_cm3": 10.01, "volume_Å3_per_atom": 13.44, "magnetic_order": "none", "formation_energy_with_spin_orbit_eV_per_atom": -0.162, "band_gap_with_spin_orbit_eV": 0.0, "states_at_fermi_level_with_spin_orbit_per_eV_per_atom": 0.28, "dimensions_of_bonding": 3, "is_polar": true, "nearest_neighbours_Å": {"Cu–Zn": 2.59, "Zn–Zn": 2.59, "Ir–Zn": 2.62}, "neighbours": {"Ir": "12 Zn at 2.62 to 2.74 Å [anticuboctahedron]", "Cu": "12 Zn at 2.59 to 2.72 Å [anticuboctahedron]", "Zn1": "2 Cu at 2.59 Å, 8 Zn (2 at 2.63, 4 at 2.67 and 2 at 2.82 Å) and 2 Ir at 2.65 Å [anticuboctahedron]", "Zn2": "2 Ir at 2.62 Å, 2 Cu at 2.65 Å and 8 Zn (4 at 2.66, 2 at 2.68 and 2 at 2.79 Å) [anticuboctahedron]", "Zn3": "8 Zn at 2.61 to 2.82 Å, 2 Cu at 2.65 Å and 2 Ir at 2.69 and 2.74 Å [anticuboctahedron]", "Zn4": "8 Zn at 2.59 to 2.79 Å, 2 Ir at 2.65 Å and 2 Cu at 2.69 and 2.72 Å [anticuboctahedron]"}, "shortest_distances_of_other_pairs_Å": {"Ir–Cu": 3.76}, "lowest_mixture_of_other_formulas": [{"formula": "Ir2Zn11", "space_group": "I-43m", "share_of_atoms": 0.622, "formation_energy_eV_per_atom": -0.225, "structure_is_from": "the Materials Project"}, {"formula": "IrCu2Zn4", "space_group": "I4/mmm", "share_of_atoms": 0.205, "formation_energy_eV_per_atom": -0.211, "structure_is_from": "our own calculations"}, {"formula": "Cu5Zn8", "space_group": "I-43m", "share_of_atoms": 0.173, "formation_energy_eV_per_atom": -0.126, "structure_is_from": "the Materials Project"}], "energy_above_that_mixture_meV_per_atom": 38}, "notes_on_the_results": {"notes": ["No lower state came from starting with parallel or opposed spins."]}, "run_times": {"relaxation_and_ground_state": ["The learned potential PET-MAD, first guess at the structure, which DFT may not use (8 atoms): 10 s on 4 vCPUs (AMD EPYC).", "r²SCAN single point, 9 runs (8 atoms): from 7 s (336 k-points, light settings) to 23 s (864 k-points) on 4 vCPUs (AMD EPYC), summing to 2.0 min.", "r²SCAN single point, 4 runs (16 atoms, spin-polarised, light settings): from 8 s to 23 s (both of those: 168 k-points) on 16 vCPUs, summing to 67 s.", "r²SCAN relaxation, 2 runs (8 atoms): 11 s (360 k-points, 5 steps) and 27 s (864 k-points, 4 steps) on 16 vCPUs (Intel Xeon).", "r²SCAN single point with band energies (8 atoms, 420 k-points, bands at 355 k-points): 15 s on 16 vCPUs (Intel Xeon).", "r²SCAN single point with density of states (8 atoms, 216 k-points, 1,728-point k-mesh for the density of states): 11 s on 16 vCPUs (Intel Xeon).", "r²SCAN+SOC single point with density of states (8 atoms, 216 k-points, 1,728-point k-mesh for the density of states): 53 s on 16 vCPUs (Intel Xeon).", "Together these used 58 vCPU-minutes."]}}